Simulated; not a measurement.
{"material": "amorphous SiO₂/largely crystalline HfO₂ with an oxide layer of 50% Ga and 50% Sn, at 3.6×10¹⁴ cations/cm²", "family": "thinner and thicker dipole layers between amorphous silica and largely crystalline hafnia", "design": {"dopant": "Sn", "codopant": "Ga", "share": 50, "cations": 4}, "added_cations_1e14_per_cm2": {"Ga": 1.81, "Sn": 1.81}, "method": "Learned potentials made this structure. NEP89 quenched the two films, and PET-MAD relaxed them, and then, with every mass set to 25 u, melted the middle of the stack at 5000 K, held it at 3200 K for 4.5 ps, cooled it to 1400 K in 9 ps and then to 100 K, and relaxed it. r²SCAN at 500 eV (PAW, Γ point, dipole correction) then relaxed it for up to 12 steps, towards 0.12 eV/Å. Atoms tagged 0 stayed where the potentials put them, and those tagged 2 moved as one body. The undoped stacks' and crystalline oxides' values were calculated beforehand in the DFT code, with the same PAW files. A threshold shift is the vacuum step of a blank, which is the same stack with a layer of HfO₂, less this stack's. The blank's layer has as many cations as this one. What HSE06 adds to the blank is taken from a blank with eight. No cell was tested for whether bonds still join the silica to the hafnia.", "check_against_measurements": "At this dose the method failed its check. With La, Al and Y, mean shifts from the blank were 0.165 V off, where predicting no shift gives 0.166, though the three came out in the measured order. From the stack with no layer, which wasn't the check's zero, they were 0.05 V off. The measured values were interpolated or scaled from other doses, and the other elements and quantities are unchecked at this one. No measured shift was compared for Ga. No measured shift was compared for Sn.", "limits": "There is no silicon channel, gate metal or fixed charge, and the layer was put at the interface by hand. The potentials have no explicit long-range electrostatics. PET-MAD's energies favour large dipoles more than r²SCAN's do, so it probably exaggerates differences between layers. The slab's free faces can set its gap. The melt's height is fixed by an assumed volume for each oxide, which the added thickness mostly repeats.", "note": "This is one small glass. Its step scatters from glass to glass by 0.6 to 1.2 V, depending on the layer, so only the mean of many is a prediction. A state's shares are as the DFT code divides it among the atoms, and another division would give other shares.", "zero_of_the_shifts": "The blank only adds HfO₂ to HfO₂, which should shift nothing, yet its vacuum step lies 0.21 ± 0.05 V from that of the stack with no layer, for an unknown cause. So the zero of these shifts is unsure by about that much, and those from the blank were mostly more negative than the measured ones.", "threshold_shift_of_all_cells_V": {"mean": 0.028, "standard_error": 0.079, "cells": 119, "mean_from_the_stack_with_no_layer": 0.277}, "r2SCAN": {"vacuum_step_hafnia_less_silica_eV": -1.833, "slab_gap_eV": 3.653, "highest_filled_state_shares": {"O": 0.93, "Si": 0.0, "Hf": 0.04, "Sn": 0.0, "Ga": 0.02}, "lowest_empty_state_shares": {"O": 0.57, "Si": 0.04, "Hf": 0.03, "Sn": 0.29, "Ga": 0.07}, "threshold_shift_V": 0.52, "largest_force_left_eV_per_angstrom": 0.088, "dopants": {"Ga": {"effective_coordination_number": 3.47, "oxygen_bond_angstrom": 1.826, "share_of_its_oxygens_on_Si": 0.17, "share_of_its_oxygens_on_Hf": 0.5}, "Sn": {"effective_coordination_number": 4.16, "oxygen_bond_angstrom": 1.992, "share_of_its_oxygens_on_Si": 0.44, "share_of_its_oxygens_on_Hf": 0.44}}, "Si_O_Si_bridges": 45, "oxygens_on_one_Si": 6, "O_O_bonds": 0}, "structure_from_the_learned_potentials": {"cell_angstrom": [10.5, 10.5, 28.0], "elements": "O Si O Si O O O Si Si Si Si O O O O O O O Si O O O O O O O O Si Si O O O Si Si Si Si O O O O O Si O Si Si O O Si O O O Si Si Si O O Si O O O O O O O O O O Si Si O O Si O O O O Hf O Hf O Hf O O O O O O O Hf O O O O Hf O Hf Hf Hf Hf Hf O O O O O O O O Hf Hf O O O O O O O O Hf Hf O O Hf O Hf O O Hf O Hf O Hf O O Hf O Hf O Hf Hf O Hf O O O Sn O O O O O O Sn Ga Ga", "tags": "11100011011101111000110011011101001011001111000111100000000100000100000112211211111112122112122122112222121111211122211212222222211211212212112211111111111", "positions_angstrom": [[7.006, 6.482, 14.978], [3.557, 1.572, 12.291], [6.636, 2.405, 10.123], [8.991, 2.382, 6.557], [5.299, 9.043, 7.457], [9.316, 6.219, 5.471], [10.398, 0.847, 12.467], [9.373, 1.724, 11.548], [4.609, 7.704, 8.04], [8.297, 6.452, 13.837], [6.439, 2.351, 11.732], [2.602, 0.412, 12.914], [9.418, 9.768, 7.819], [1.854, 9.994, 10.189], [5.237, 6.44, 11.751], [2.548, 7.435, 10.948], [4.011, 5.36, 9.893], [3.86, 3.095, 8.345], [1.38, 1.75, 6.916], [6.755, 5.609, 5.464], [9.708, 5.899, 14.328], [4.701, 7.838, 9.631], [10.026, 8.776, 5.47], [5.055, 3.831, 6.205], [5.901, 3.902, 12.063], [10.132, 3.081, 11.08], [8.08, 2.36, 7.911], [4.037, 6.797, 10.667], [0.385, 4.482, 10.666], [7.706, 5.612, 12.573], [10.437, 7.407, 7.669], [7.082, 5.452, 10.039], [5.292, 5.45, 6.138], [2.692, 6.386, 6.488], [2.599, 0.781, 9.586], [8.342, 5.941, 9.097], [4.391, 8.051, 13.788], [9.73, 5.404, 9.877], [0.071, 2.704, 6.83], [8.96, 0.892, 5.853], [1.717, 4.209, 9.74], [1.063, 10.381, 13.177], [0.9, 5.16, 12.072], [1.367, 8.622, 10.876], [9.948, 10.167, 6.321], [8.339, 5.241, 7.656], [8.464, 3.611, 5.638], [7.6, 1.483, 9.192], [8.843, 0.991, 10.151], [0.973, 8.933, 12.409], [7.934, 2.032, 12.332], [4.161, 2.634, 6.823], [5.199, 0.071, 7.972], [8.218, 5.172, 6.037], [0.951, 0.298, 6.318], [2.693, 2.35, 6.151], [10.4, 7.28, 6.038], [2.547, 5.174, 7.582], [3.906, 0.121, 8.95], [10.496, 8.339, 10.026], [8.208, 7.57, 8.938], [5.4, 6.366, 7.504], [3.919, 6.022, 5.454], [6.625, 0.3, 8.679], [1.715, 1.569, 8.48], [3.02, 1.789, 10.768], [4.995, 1.237, 6.845], [9.597, 8.398, 8.669], [3.162, 4.442, 8.909], [3.12, 7.67, 7.382], [1.366, 6.71, 5.637], [6.492, 5.381, 11.547], [10.5, 2.859, 18.839], [1.662, 9.887, 22.542], [1.664, 6.389, 22.546], [7.812, 4.624, 16.771], [4.008, 4.651, 18.475], [1.661, 2.887, 22.542], [6.443, 10.194, 17.08], [10.433, 6.52, 18.937], [3.826, 1.331, 18.365], [2.754, 3.177, 17.983], [7.18, 8.234, 17.151], [2.682, 6.179, 18.265], [3.543, 5.224, 14.217], [4.068, 4.64, 20.532], [10.097, 8.18, 16.845], [9.317, 4.645, 20.531], [2.813, 8.138, 22.117], [4.812, 9.824, 18.586], [10.402, 9.931, 18.784], [9.321, 8.137, 20.533], [7.963, 6.351, 18.599], [2.81, 1.138, 22.114], [6.588, 1.14, 20.729], [0.987, 6.689, 17.212], [0.227, 9.887, 21.012], [5.478, 6.389, 21.016], [3.887, 7.945, 18.294], [8.849, 8.256, 18.468], [9.314, 1.144, 20.53], [1.342, 4.64, 20.728], [9.354, 9.891, 22.48], [9.352, 2.892, 22.482], [4.656, 7.37, 16.498], [9.355, 6.389, 22.488], [6.018, 3.152, 14.926], [0.872, 10.135, 14.762], [0.803, 9.97, 16.754], [9.114, 4.628, 18.403], [6.592, 4.641, 20.726], [10.236, 1.256, 16.776], [5.209, 4.684, 16.931], [7.82, 10.05, 18.707], [4.064, 1.139, 20.532], [6.915, 6.389, 22.545], [4.105, 9.89, 22.49], [5.102, 1.318, 16.917], [6.509, 2.975, 16.83], [8.059, 1.14, 22.114], [6.291, 9.939, 15.156], [4.105, 6.387, 22.485], [8.064, 8.138, 22.116], [1.347, 8.139, 20.726], [2.81, 4.637, 22.116], [6.911, 2.891, 22.543], [6.595, 8.138, 20.728], [5.474, 2.89, 21.016], [6.913, 9.888, 22.543], [9.006, 1.242, 18.425], [2.177, 8.523, 17.408], [5.475, 9.888, 21.017], [1.204, 3.422, 15.053], [7.934, 2.963, 18.634], [0.225, 2.89, 21.013], [5.247, 6.429, 18.884], [8.062, 4.64, 22.116], [1.339, 1.138, 20.725], [1.04, 2.811, 16.924], [0.227, 6.39, 21.016], [2.214, 0.844, 17.294], [6.589, 6.264, 17.057], [4.069, 8.145, 20.535], [4.101, 2.889, 22.484], [8.072, 8.035, 13.389], [1.116, 5.092, 14.031], [5.225, 1.35, 12.189], [7.657, 1.254, 16.8], [0.214, 4.763, 17.078], [1.759, 6.633, 15.255], [5.171, 2.91, 18.909], [3.372, 2.877, 13.169], [6.27, 8.309, 14.185], [4.652, 3.806, 14.006], [3.625, 6.893, 14.957]]}, "structure_after_r2SCAN": {"cell_angstrom": [10.5, 10.5, 28.0], "elements": "O Si O Si O O O Si Si Si Si O O O O O O O Si O O O O O O O O Si Si O O O Si Si Si Si O O O O O Si O Si Si O O Si O O O Si Si Si O O Si O O O O O O O O O O Si Si O O Si O O O O Hf O Hf O Hf O O O O O O O Hf O O O O Hf O Hf Hf Hf Hf Hf O O O O O O O O Hf Hf O O O O O O O O Hf Hf O O Hf O Hf O O Hf O Hf O Hf O O Hf O Hf O Hf Hf O Hf O O O Sn O O O O O O Sn Ga Ga", "tags": "11100011011101111000110011011101001011001111000111100000000100000100000112211211111112122112122122112222121111211122211212222222211211212212112211111111111", "positions_angstrom": [[6.764, 7.369, 14.723], [3.489, 1.854, 12.246], [6.546, 2.438, 10.084], [8.991, 2.382, 6.557], [5.299, 9.043, 7.457], [9.316, 6.219, 5.471], [10.347, 0.975, 12.306], [9.302, 1.881, 11.479], [4.609, 7.704, 8.04], [8.029, 7.164, 13.576], [6.381, 2.527, 11.698], [2.535, 0.722, 12.922], [9.418, 9.768, 7.819], [1.849, 10.075, 10.219], [5.129, 6.52, 11.763], [2.488, 7.503, 10.935], [3.977, 5.408, 9.882], [3.86, 3.095, 8.345], [1.38, 1.75, 6.916], [6.755, 5.609, 5.464], [9.502, 6.813, 14.1], [4.667, 7.868, 9.627], [10.026, 8.776, 5.47], [5.055, 3.831, 6.205], [5.905, 4.077, 11.956], [10.08, 3.23, 11.058], [8.08, 2.36, 7.911], [3.96, 6.851, 10.654], [0.363, 4.594, 10.61], [7.585, 5.99, 12.556], [10.437, 7.407, 7.669], [7.066, 5.516, 10.026], [5.292, 5.45, 6.138], [2.692, 6.386, 6.488], [2.618, 0.819, 9.578], [8.342, 5.941, 9.097], [4.183, 8.6, 13.339], [9.736, 5.46, 9.786], [0.071, 2.704, 6.83], [8.96, 0.892, 5.853], [1.716, 4.244, 9.756], [1.014, 10.621, 13.068], [0.732, 5.472, 11.926], [1.344, 8.71, 10.883], [9.948, 10.167, 6.321], [8.339, 5.241, 7.656], [8.464, 3.611, 5.638], [7.542, 1.525, 9.181], [8.792, 1.091, 10.132], [1.016, 9.097, 12.43], [7.879, 2.197, 12.286], [4.161, 2.634, 6.823], [5.199, 0.071, 7.972], [8.218, 5.172, 6.037], [0.951, 0.298, 6.318], [2.693, 2.35, 6.151], [10.4, 7.28, 6.038], [2.547, 5.174, 7.582], [3.906, 0.121, 8.95], [10.481, 8.401, 10.042], [8.208, 7.57, 8.938], [5.4, 6.366, 7.504], [3.919, 6.022, 5.454], [6.625, 0.3, 8.679], [1.715, 1.569, 8.48], [3.04, 1.888, 10.692], [4.995, 1.237, 6.845], [9.597, 8.398, 8.669], [3.162, 4.442, 8.909], [3.12, 7.67, 7.382], [1.366, 6.71, 5.637], [6.446, 5.552, 11.515], [9.95, 3.756, 18.518], [1.086, 10.808, 22.206], [1.087, 7.31, 22.21], [7.303, 5.506, 16.479], [3.477, 5.561, 18.136], [1.085, 3.808, 22.206], [5.927, 11.072, 16.685], [9.897, 7.413, 18.592], [3.336, 2.219, 18.03], [2.25, 4.053, 17.71], [6.655, 9.118, 16.844], [2.164, 7.067, 17.93], [3.096, 5.899, 13.847], [3.492, 5.56, 20.196], [9.569, 9.053, 16.536], [8.741, 5.566, 20.195], [2.237, 9.059, 21.782], [4.298, 10.722, 18.243], [9.836, 10.825, 18.494], [8.745, 9.058, 20.197], [7.427, 7.241, 18.29], [2.234, 2.058, 21.779], [6.012, 2.061, 20.393], [0.477, 7.56, 16.865], [-0.349, 10.808, 20.676], [4.902, 7.31, 20.681], [3.38, 8.839, 17.958], [8.306, 9.138, 18.14], [8.738, 2.065, 20.194], [0.766, 5.56, 20.392], [8.778, 10.812, 22.144], [8.776, 3.813, 22.146], [4.171, 8.266, 16.155], [8.779, 7.31, 22.152], [5.63, 4.03, 14.677], [0.668, 10.576, 14.629], [0.299, 10.817, 16.54], [8.608, 5.528, 18.068], [6.016, 5.561, 20.39], [9.724, 2.097, 16.445], [4.676, 5.598, 16.581], [7.262, 10.95, 18.347], [3.488, 2.06, 20.196], [6.338, 7.31, 22.209], [3.528, 10.811, 22.154], [4.573, 2.191, 16.545], [5.993, 3.865, 16.599], [7.483, 2.06, 21.778], [5.93, 10.708, 14.756], [3.528, 7.308, 22.15], [7.488, 9.059, 21.78], [0.771, 9.059, 20.39], [2.234, 5.558, 21.78], [6.335, 3.812, 22.207], [6.018, 9.058, 20.392], [4.898, 3.811, 20.68], [6.337, 10.809, 22.207], [8.458, 2.12, 18.083], [1.631, 9.4, 17.212], [4.899, 10.809, 20.681], [0.875, 4.189, 14.837], [7.409, 3.85, 18.319], [-0.351, 3.81, 20.677], [4.718, 7.325, 18.555], [7.486, 5.56, 21.78], [0.763, 2.059, 20.39], [0.548, 3.639, 16.679], [-0.349, 7.311, 20.68], [1.683, 1.729, 17.055], [6.092, 7.154, 16.741], [3.493, 9.066, 20.199], [3.525, 3.81, 22.148], [7.716, 8.631, 12.853], [0.833, 5.853, 13.827], [5.144, 1.594, 12.238], [7.128, 2.142, 16.463], [-0.281, 5.63, 16.754], [1.476, 7.404, 15.025], [4.672, 3.817, 18.553], [3.188, 3.271, 12.908], [6.009, 9.079, 13.772], [4.212, 4.453, 13.737], [3.306, 7.609, 14.594]]}, "run_times": ["melt and quench of 2 cells with the learned potential PET-MAD, 64 runs (155 atoms): 1,915 to 4,981 s each on 4 vCPUs (AMD EPYC, Intel Xeon).", "r²SCAN relaxation, 128 runs (155 atoms): 108 to 999 s each on 16 vCPUs (AMD EPYC, Intel Xeon).", "HSE06 single point, 4 runs (155 atoms): 549 to 798 s each on 16 vCPUs (AMD EPYC, Intel Xeon)."]}